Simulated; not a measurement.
{"formula": "ZnCrSnF6", "space_group": "Cc", "property": "orbital make-up of the electronic states", "method": {"name": "r²SCAN+U (U = 1 eV on Cr), with Löwdin's projections of the states", "program": "our DFT code", "known_error": "In our tests on eleven compounds of Cr to Ni, VASP's U, which acts on other orbitals than our DFT code's, gave the d states 1 to 9 points more of the valence edge, in one made the lowest empty state another band's, and moved the d states' centre up by up to 0.4 eV and the anion's p down by up to 0.6 in the five where those were compared, while another choice of orbitals often changes a share by 10 to 60% of itself."}, "notes": ["Our DFT code projects the states on free atoms' orbitals, made orthogonal by Löwdin's method, and our own script averages over energy, so counts and shares are approximate.", "A shell's centre is the mean energy of the middle 80% of its filled states, over all its element's atoms, and its marks are the means around their 10% and 90% points. Its count includes its share of the bonds, so a formally empty shell has one too.", "What a shell has below the lowest energy that is counted, as in the 2s bands of N, O and F, is left out, so its count can be short.", "In our tests against measurement (in arXiv:1505.05245 and arXiv:2007.11150), r²SCAN put the d states of Zn and Cd 1.6 to 3.2 eV too high.", "Energies are from the valence-band top, and states are counted down to −12 eV, or −17 for Zn 3d and Sn 5s. A shell may have gaps between its marks, so its centre is a mean and needn't be a level. Weight in a distant band can pull a mark far out, and the centre too.", "The U lowers the filled states of the shell that it acts on and raises the empty ones, so these figures depend on its size.", "The shares of the highest filled and the lowest empty state are means over any states that are degenerate with them. Those within 0.3 eV can differ, since a flatter band nearby can outweigh that state.", "The rest of the states lies in shells that aren't named, such as most elements' outer s, or in no orbital, as between the atoms. Most metals' empty p shells aren't projected on, so their neighbours' counts and shares take in part of that weight.", "These states are calculated without spin–orbit coupling, which would split Sn 5p.", "The remaining notes are on the crystal's structure and ground state.", "In our tests on five chlorides and bromides, the gap in r²SCAN with a U was up to 1.5 eV too narrow. We have tested no fluoride, whose gap may be several eV too narrow.", "r²SCAN+U can choose the wrong magnetic order, or give one to a crystal that really has none.", "With a U, an order of the d orbitals can distort a crystal far more than it really does."], "caution": "The crystal's structure or ground state is in some doubt; see the notes after the results.", "values": {"filled_shells": {"Zn 3d": {"electrons_per_atom": 9.9, "centre_eV": -6.02, "lower_mark_eV": -7.4, "upper_mark_eV": -4.0}, "Cr 3d": {"electrons_per_atom": 4.3, "centre_eV": -1.2, "lower_mark_eV": -5.9, "upper_mark_eV": -0.1}, "Sn 5s": {"electrons_per_atom": 1.8, "centre_eV": -4.39, "lower_mark_eV": -8.7, "upper_mark_eV": -1.8}, "Sn 5p": {"electrons_per_atom": 0.8, "centre_eV": -5.17, "lower_mark_eV": -7.3, "upper_mark_eV": -1.9}, "F 2p": {"electrons_per_atom": 5.7, "centre_eV": -5.57, "lower_mark_eV": -7.4, "upper_mark_eV": -4.1}}, "shares_within_0.3_eV_of_the_valence_band_top_percent": {"Cr 3d": 82, "F 2p": 8, "Sn 5p": 1, "Sn 5s": 1, "the rest": 8}, "shares_within_0.3_eV_of_the_conduction_band_bottom_percent": {"Cr 3d": 46, "Sn 5p": 24, "F 2p": 8, "Sn 5s": 1, "the rest": 22}, "shares_of_the_highest_filled_state_percent": {"Cr 3d": 79, "F 2p": 9, "Sn 5s": 3, "Sn 5p": 1, "the rest": 8}, "shares_of_the_lowest_empty_state_percent": {"Sn 5p": 43, "Cr 3d": 21, "F 2p": 6, "the rest": 30}, "other_spins_edge_below_the_valence_band_top_eV": 1.65, "other_spins_edge_above_the_conduction_band_bottom_eV": 0.21, "top_and_bottom_have_opposite_spins": false}, "structure": {"cell": {"a": 5.248, "b": 10.668, "c": 9.933, "beta": 94.32}, "sites": [["Zn", "4a", 0, 0.1371, 0], ["Cr", "4a", 0.016, 0.1646, 0.4784], ["Sn", "4a", 0.0187, 0.496, 0.2301], ["F", "4a", 0.172, 0.0091, 0.4158], ["F", "4a", 0.1947, 0.3692, 0.8655], ["F", "4a", 0.2281, 0.3589, 0.3506], ["F", "4a", 0.3374, 0.2167, 0.5781], ["F", "4a", 0.3414, 0.1951, 0.0593], ["F", "4a", 0.363, 0.4893, 0.6248]], "relaxed_in": "r²SCAN+U (U = 1 eV on Cr)", "starting_structure": "a calculated one from the Alexandria database"}, "ground_state": {"method": "r²SCAN+U", "program": "our DFT code", "energy_above_hull_meV_per_atom": 106, "magnetic_order": "ferromagnetic", "kind_of_order_is_decided_in_this_method": false}, "notes_on_the_results": {"notes": ["The remaining notes are on the crystal's structure and ground state.", "The crystal's relaxation moved far from the starting structure.", "The crystal's relaxation began in space group P-31c with 18 atoms in the primitive cell, and didn't keep that symmetry.", "The magnetic order is undecided, since the lowest states are too close to rank with confidence.", "The gap depends on the order: in r²SCAN+U and on the same k-points, another state, with opposed spins and no net moment, has a gap that is 0.13 eV wider.", "The electrons with a U may settle in several states, and this is the lowest that a search found in this cell."]}, "run_times": {"this_property": ["Our DFT code, r²SCAN+U single point with density of states (18 atoms, 108 k-points, 864-point k-mesh for the density of states, spin-polarised): 2.1 min on 16 vCPUs (AMD EPYC)."]}}